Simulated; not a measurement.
{"material": "AlN with Zn on 8.33% of the cation sites and Zr on 8.33% of the cation sites, as a (0001) film at +3% biaxial strain", "series": ["AlN with 4 X on cation sites and 4 Zr on cation sites, in a cell of 48 formula units, as a film at +3% strain: the element X changes", "AlN with 4 Zn on cation sites and 4 X on cation sites, in a cell of 48 formula units, as a film at +3% strain: the element X changes", "AlN with 4 Zn on cation sites and 4 Zr on cation sites, in a cell of 48 formula units, as a film: the strain changes", "AlN with n Zn on cation sites and n Zr on cation sites, in a cell of 48 formula units, as a film at +3% strain: the number n changes"], "method": "Plane-wave PAW DFT in our DFT code, with static nuclei, in a neutral periodic cell of 48 formula units, Al40Zn4Zr4N48. Structures were searched with the learned potential PET-MAD, which also proposed the steps, and relaxed on r²SCAN+rVV10's forces at the k-point (¼, ¼, ¼). Values in r²SCAN, PBEsol and LDA are each relaxed again in that functional, on its own lattice, and HSE06's are single points on the r²SCAN+rVV10 structures. Energies, gaps and charges are taken on four k-points that include Γ, after a search for lower electronic states, which also tries spin in the main method, and in the others if the gap is narrow. A gap is between the last filled and the first empty level there, a defect's included. The smooth cutoff is centred at 570 eV, or 510 eV in HSE06. The film is a bulk cell with no surfaces, whose plane is held at this strain from the same composition's stress-free wurtzite phase (positive is tensile). Its height is free. The cations are in one fixed quasi-random arrangement. Coordinations are Hoppe's effective ones, with their weighted bond lengths. The layered structure is the wurtzite's own cell, relaxed with each column's mean buckling held at zero, so it needn't be a minimum. Two cells' levels are lined up by the mean electrostatic potential at their N atoms. There is no vibrational, surface or interface energy.", "known_errors": ["The checks against measurements give mean differences, for r²SCAN+rVV10 unless another method is named. Our marks were set beforehand. A value's is in brackets, and changes between compositions or stresses have to be within 50% of their size, with 80% going the right way.", "The lattice constant a, against AlScN and GaScN films: 0.8% off on 13 values (mark 1%); the changes are 31% off; 9 of 9 go the right way. This met our marks.", "The ratio c/a, against AlScN, AlBN, GaScN and ZnMgO films: 0.9% off on 20 values (mark 1.5%); the changes are 33% off; 12 of 12 go the right way. This met our marks.", "The HSE06 gap, against AlScN, AlBN, AlYN and ZnMgO films: 12% off on 13 values (mark 10%); the changes are 39% off; 7 of 8 go the right way. This missed our marks.", "The dopant's share past which rock salt is lower than wurtzite, against where it first appears in films: 33% off on 4 values (mark 25%). This missed our marks. It's 49% against 35 to 40% in AlScN, 37% against 58% in ZnMgO, and 19% against 30% in AlCrN.", "Other dopants weren't checked, nor the effects of vacancies or strain.", "VASP's r²SCAN+rVV10 differs by 1% on 7 energies (of 339 meV per formula unit on average).", "In undoped crystals, on 33 energies (of 350 meV per formula unit on average), the differences from the RPA are 3% for r²SCAN+rVV10, 5% for r²SCAN, 9% for PBEsol, 6% for LDA and 4% for HSE06.", "A doped cell's stress-free phases are searched twice, the second time harder. So a lower form may remain.", "Another quasi-random arrangement of the dopants changed 36 energies between phases by 5% on average, and 27 meV per formula unit at most."], "energy_over_the_wurtzite_phase_meV_per_formula_unit": {"layered hexagonal (held flat)": {"r²SCAN+rVV10": 171.9, "r²SCAN": 179.8, "PBEsol": 142.0, "LDA": 141.6, "HSE06": 170.9, "methods_agree_on_the_sign": "yes"}}, "lowest_of_these": {"r²SCAN+rVV10": "wurtzite", "r²SCAN": "wurtzite", "PBEsol": "wurtzite", "LDA": "wurtzite", "HSE06": "wurtzite"}, "changes": {"from": "AlN with Zn on 8.33% of the cation sites and Zr on 8.33% of the cation sites, as a (0001) film at 0% biaxial strain", "the layered hexagonal (held flat) phase's energy over the wurtzite phase's, in meV per formula unit": {"r²SCAN+rVV10": -185.1, "r²SCAN": -181.5, "PBEsol": -178.8, "LDA": -186.6, "HSE06": -181.8, "methods_agree_on_the_sign": "yes"}, "the wurtzite phase's gap, in eV": {"r²SCAN+rVV10": -0.09, "r²SCAN": -0.09, "PBEsol": -0.1, "LDA": -0.1, "HSE06": -0.1, "methods_agree_on_the_sign": "yes"}, "the wurtzite phase's last filled and first empty levels, in eV": {"HSE06": [0.23, 0.14]}}, "phases": {"wurtzite": {"search": "PET-MAD relaxed 17 starts, of which 17 kept this phase, and r²SCAN+rVV10 refined 1.", "r²SCAN+rVV10": {"a_A": 3.26, "c_A": 4.894, "c_over_a": 1.501, "mean_u": 0.396, "least_and_most_buckling_of_a_column_A": [0.27, 0.58], "volume_per_cation_site_A3": 22.51, "by_element": {"Al": {"coordination": 4.0, "bond_A": 1.921, "bader_charge_e": 2.49}, "Zn": {"coordination": 4.0, "bond_A": 2.071, "bader_charge_e": 1.09}, "Zr": {"coordination": 4.1, "bond_A": 2.084, "bader_charge_e": 2.31}, "N": {"coordination": 3.9, "bond_A": 1.94, "bader_charge_e": -2.36}}, "mean_stress_in_the_plane_GPa": 11.1}, "r²SCAN": {"a_A": 3.264, "c_A": 4.905}, "PBEsol": {"a_A": 3.267, "c_A": 4.885}, "LDA": {"a_A": 3.241, "c_A": 4.843}, "gap_eV": {"r²SCAN+rVV10": 2.61, "r²SCAN": 2.63, "PBEsol": 2.24, "LDA": 2.22, "HSE06": 3.43}}, "layered hexagonal (held flat)": {"r²SCAN+rVV10": {"a_A": 3.26, "c_A": 4.38, "c_over_a": 1.344, "mean_u": 0.5, "least_and_most_buckling_of_a_column_A": [0.0, 0.0], "volume_per_cation_site_A3": 20.15, "by_element": {"Al": {"coordination": 4.0, "bond_A": 1.902, "bader_charge_e": 2.52}, "Zn": {"coordination": 4.2, "bond_A": 2.027, "bader_charge_e": 1.14}, "Zr": {"coordination": 4.5, "bond_A": 2.061, "bader_charge_e": 2.31}, "N": {"coordination": 4.0, "bond_A": 1.919, "bader_charge_e": -2.39}}, "mean_stress_in_the_plane_GPa": -10.5}, "r²SCAN": {"a_A": 3.264, "c_A": 4.392}, "PBEsol": {"a_A": 3.267, "c_A": 4.378}, "LDA": {"a_A": 3.241, "c_A": 4.335}, "gap_eV": {"r²SCAN+rVV10": 2.25, "r²SCAN": 2.27, "PBEsol": 1.87, "LDA": 1.84, "HSE06": 3.0}, "last_filled_and_first_empty_levels'_shifts_from_the_wurtzite_phase_eV": {"HSE06": [0.63, 0.2]}}}, "r²SCAN+rVV10_structure_of_the_wurtzite_phase": {"cell_A": [[9.779, 0.0, 0.0], [0.0, 11.292, 0.0], [0.0, 0.0, 9.787]], "fractional_positions": {"Al": "0.9999 0.9998 0.9993; 0.1656 0.2464 0.9993; 0.0019 0.1612 0.2519; 0.1647 0.4080 0.2493; 0.9991 0.9989 0.5030; 0.1638 0.2450 0.5029; 0.0001 0.1654 0.7504; 0.1628 0.4117 0.7542; 0.0065 0.5037 0.9947; 0.1598 0.7564 0.9930; 0.0027 0.6733 0.2544; 0.1634 0.9254 0.2527; 0.9970 0.5003 0.5073; 0.1622 0.7588 0.5066; 0.0000 0.6685 0.7498; 0.1658 0.9209 0.7515; 0.3324 0.0009 0.9975; 0.5008 0.2472 0.9994; 0.3319 0.1667 0.2512; 0.5004 0.4022 0.2467; 0.5031 0.2428 0.5028; 0.3339 0.1637 0.7513; 0.3327 0.4919 0.9976; 0.4985 0.7573 0.9878; 0.5000 0.9295 0.2552; 0.5017 0.7589 0.5106; 0.4993 0.9215 0.7517; 0.8327 0.2424 0.9936; 0.6657 0.1588 0.2521; 0.6691 0.9984 0.5012; 0.8334 0.2454 0.5058; 0.6651 0.1644 0.7517; 0.8354 0.4157 0.7562; 0.6610 0.4975 0.9881; 0.8405 0.7546 0.9937; 0.8364 0.9238 0.2526; 0.6719 0.4977 0.5121; 0.8365 0.7530 0.5072; 0.6700 0.6692 0.7534; 0.8344 0.9192 0.7522", "Zn": "0.3317 0.0025 0.5028; 0.5011 0.4080 0.7523; 0.3308 0.6707 0.7548; 0.6669 0.9996 0.0001", "Zr": "0.3269 0.6707 0.2245; 0.3347 0.4969 0.4977; 0.8374 0.4119 0.2361; 0.6684 0.6734 0.2400", "N": "0.9997 0.0027 0.1947; 0.1616 0.2473 0.1944; 0.9978 0.1650 0.4467; 0.1503 0.4107 0.4436; 0.9991 0.0027 0.6963; 0.1647 0.2484 0.6976; 0.0003 0.1656 0.9447; 0.1654 0.4136 0.9489; 0.0152 0.5098 0.1918; 0.1513 0.7630 0.1910; 0.9994 0.6650 0.4485; 0.1538 0.9148 0.4426; 0.9997 0.4992 0.7016; 0.1553 0.7576 0.6982; 0.0009 0.6662 0.9440; 0.1649 0.9192 0.9472; 0.3310 0.0030 0.1962; 0.5024 0.2417 0.1959; 0.3318 0.1823 0.4415; 0.5186 0.4097 0.4429; 0.3309 0.0002 0.7088; 0.4998 0.2358 0.6930; 0.3320 0.1684 0.9482; 0.4972 0.4144 0.9603; 0.3328 0.4828 0.2059; 0.5001 0.7692 0.1873; 0.3333 0.6801 0.4450; 0.5108 0.9140 0.4459; 0.3208 0.4948 0.7008; 0.5107 0.7546 0.7021; 0.3298 0.6636 0.9790; 0.4891 0.9154 0.9429; 0.6693 0.9985 0.2089; 0.8343 0.2351 0.1919; 0.6708 0.1653 0.4470; 0.8347 0.4157 0.4500; 0.6698 0.0000 0.6963; 0.8346 0.2514 0.6995; 0.6663 0.1769 0.9424; 0.8367 0.4168 0.9582; 0.6548 0.4945 0.1879; 0.8472 0.7581 0.1922; 0.6681 0.6650 0.4526; 0.8356 0.9147 0.4480; 0.6794 0.5052 0.7039; 0.8345 0.7508 0.6997; 0.6682 0.6681 0.9555; 0.8455 0.9129 0.9430"}}, "run_times": ["one phase's search with PET-MAD, and its r²SCAN+rVV10 relaxations in our DFT code, 2 runs (96 atoms): 121 to 228 s each on 8 vCPUs (AMD EPYC).", "one phase's r²SCAN+rVV10 relaxations in our DFT code as a clamped film, with starts and steps from PET-MAD (96 atoms): 87 s on 8 vCPUs (AMD EPYC).", "one route's r²SCAN+rVV10 relaxations and elastic bands in our DFT code, with starts and steps from PET-MAD (96 atoms): 684 s on 8 vCPUs (AMD EPYC 9755).", "r²SCAN+rVV10 single points in our DFT code, with a search for lower electronic states and Bader charges (96 atoms): 510 s on 8 vCPUs (AMD EPYC 9755).", "the phases, bands and saddle relaxed again in r²SCAN, in our DFT code, with steps from PET-MAD (96 atoms): 335 s on 8 vCPUs (AMD EPYC 9755).", "r²SCAN single points in our DFT code, with a search for lower electronic states (96 atoms): 183 s on 8 vCPUs (AMD EPYC 9755).", "the phases, bands and saddle relaxed again in PBEsol, in our DFT code, with steps from PET-MAD (96 atoms): 278 s on 8 vCPUs (AMD EPYC 9755).", "PBEsol single points in our DFT code, with a search for lower electronic states (96 atoms): 40 s on 8 vCPUs (AMD EPYC 9755).", "the phases, bands and saddle relaxed again in LDA, in our DFT code, with steps from PET-MAD (96 atoms): 367 s on 8 vCPUs (AMD EPYC 9755).", "LDA single points in our DFT code, with a search for lower electronic states (96 atoms): 44 s on 8 vCPUs (AMD EPYC 9755).", "HSE06 single points in our DFT code, with a search for lower electronic states (96 atoms): 25 s on one H100."]}